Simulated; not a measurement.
{"formula": "Hg3OsF6", "space_group": "C2/m", "property": "orbital make-up of the electronic states", "method": {"name": "r²SCAN+rVV10, with Löwdin's projections of the states", "program": "our DFT code", "known_error": "In our tests on 61 crystals, our DFT code and VASP agreed within 0.05 eV on a centre and 1 point on a share nine times in ten, but another choice of orbitals often changes a share by 10 to 60% of itself, and typically moves a centre by 0.1 eV, or by 0.3 for an early metal's d and 0.7 for a metal's p."}, "notes": ["Our DFT code projects the states on free atoms' orbitals, made orthogonal by Löwdin's method, and our own script averages over energy, so counts and shares are approximate.", "A shell's centre is the mean energy of the middle 80% of its filled states, over all its element's atoms, and its marks are the means around their 10% and 90% points. Its count includes its share of the bonds, so a formally empty shell has one too.", "What a shell has below the lowest energy that is counted, as in the 2s bands of N, O and F, is left out, so its count can be short.", "Energies are from the Fermi level, and states are counted down to −12 eV, or −17 for Hg 5d. A shell may have gaps between its marks, so its centre is a mean and needn't be a level. Weight in a distant band can pull a mark far out, and the centre too.", "Densities of states are of both spins, and are converged to about 5%, except beside narrow peaks and in dips. Those at the Fermi level are averaged over about 0.1 eV, so beside a steep edge they take in its tail.", "These states are calculated without spin–orbit coupling, which would split Hg 5d and Os 5d.", "The remaining notes are on the crystal's structure and ground state.", "Without a U, r²SCAN+rVV10 can turn an insulating oxide or halide with moments into a metal.", "The magnetic orders were compared without spin–orbit coupling, which is strong on Os, and can change which is lowest.", "r²SCAN+rVV10 can give a metal moments that are too large, or that the real one lacks, and can choose the wrong order."], "caution": "Some of these results are doubtful; see the notes after them.", "structure": {"cell": {"a": 5.072, "b": 8.645, "c": 7.373, "beta": 93.36}, "sites": [["Hg", "2a", 0, 0, 0], ["Hg", "4g", 0, 0.3333, 0], ["Os", "2c", 0, 0, 0.5], ["F", "4i", 0.2887, 0, 0.3488], ["F", "8j", 0.1617, 0.1524, 0.6533]], "relaxed_in": "r²SCAN+rVV10", "starting_structure": "a calculated one from the Alexandria database"}, "values": {"filled_shells": {"Hg 5d": {"electrons_per_atom": 10.0, "centre_eV": -7.11, "lower_mark_eV": -8.5, "upper_mark_eV": -6.0}, "Os 5d": {"electrons_per_atom": 5.0, "centre_eV": -5.78, "lower_mark_eV": -8.4, "upper_mark_eV": -1.5}, "F 2p": {"electrons_per_atom": 5.5, "centre_eV": -5.49, "lower_mark_eV": -8.0, "upper_mark_eV": -3.8}}, "states_at_the_fermi_level_per_eV_per_atom": 0.091, "mean_states_per_eV_per_atom_in_ranges_from_the_fermi_level": {"−1.5 to 0 eV": 0.1, "−0.3 to 0 eV": 0.083, "0 to 0.3 eV": 0.099, "0 to 1.5 eV": 0.28}, "shares_at_the_fermi_level_percent": {"Os 5d": 8, "F 2p": 4, "Hg 5d": 4, "the rest": 84}, "states_at_the_fermi_level_per_eV_per_atom_of_its_element": {"Hg 5d": 0.012, "Os 5d": 0.073, "F 2p": 0.007}}, "ground_state": {"method": "r²SCAN+rVV10", "program": "our DFT code", "energy_above_hull_meV_per_atom": 26, "magnetic_order": "antiferromagnetic", "kind_of_order_is_decided_in_this_method": false}, "notes_on_the_results": {"notes": ["Within 1.5 eV of the Fermi level the density of states, per eV and atom and averaged over about 0.1 eV, is highest (1.36) at +0.70 eV. It stays above half of that from +0.58 to +0.83 eV. Within 1.5 eV of the Fermi level it is lowest (0.069) at the upper end of that range.", "The rest of the states lies in shells that aren't named, such as most elements' outer s, or in no orbital, as between the atoms. At the Fermi level it is so large that the named shells are a poor description. Most metals' empty p shells aren't projected on, so their neighbours' counts and shares take in part of that weight.", "The remaining notes are on the crystal's structure and ground state.", "The crystal's relaxation began in space group P-31m with 10 atoms in the primitive cell, and didn't keep that symmetry.", "The magnetic order is undecided, since the lowest states are too close to rank with confidence."]}, "run_times": {"this_property": ["Our DFT code, r²SCAN+rVV10 single point with density of states (20 atoms, 175 k-points, 1,134-point k-mesh for the density of states, spin-polarised): 4.3 min on 16 vCPUs (Intel Xeon)."]}}